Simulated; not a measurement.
{"formula": "Zn2Si2As3P", "space_group": "C2", "property": "phonon spectrum", "method": {"name": "harmonic phonons by finite displacements in r²SCAN", "program": "The DFT code for the forces and phonopy 4.13 for the dynamical matrices, with our own scripts for the force constants, their interpolation and the sums", "known_error": "In our tests of r²SCAN on insulators without moments, the highest optical frequency at Γ, without any longitudinal shift, was typically 1.3% from the measured one (91 crystals) and the entropy at 298 K 1.2% (62), with nine in ten within about 6 and 4%, but one soft polar mode was 30% too low. Those tests had phonopy's usual interpolation, and not this one, which hasn't been tested against measurement. It's least sure for the softest sound waves, which it can make too stiff or too soft, and so for the displacements, above all in layers, chains or molecules."}, "notes": ["The force constants are from frozen waves at 6 distinct wavevectors, on a superlattice that is at least 11 Å across.", "The LO–TO splitting is from Born charges and ε∞ found by perturbation theory with r²SCAN.", "The optical frequencies at Γ are without the shift of the longitudinal modes.", "The sums over the modes are given whether or not the crystal survives to each temperature, and leave out anharmonicity and thermal expansion.", "An instability between the calculated wavevectors could be missed, as could a weak one to a uniform strain.", "The Debye temperature is that of a Debye spectrum with the same mean frequency, and can lie far from the usual one, which rests on the sound waves.", "Wavevectors q are in the reciprocal axes of the conventional cell.", "The remaining notes are on the crystal's structure and ground state.", "The gap in r²SCAN is typically 20 to 30% too narrow, by our tests."], "structure": {"cell": {"a": 12.112, "b": 5.557, "c": 5.537, "beta": 116.85}, "sites": [["Zn", "4c", 0.1212, 0, 0.8621], ["Si", "4c", 0.1232, 0.514, 0.3786], ["As", "2a", 0, 0.2726, 0], ["As", "4c", 0.2499, 0.7599, 0.2611], ["P", "2b", 0, 0.74, 0.5]], "relaxed_in": "r²SCAN", "starting_structure": "a calculated one from the Materials Project"}, "values": {"has_imaginary_modes": false, "highest_frequency_cm-1": 470, "optical_frequencies_at_gamma_cm-1": [87, 88, 118, 122, 139, 154, 207, 209, 214, 224, 235, 235, 265, 287, 322, 380, 386, 396, 402, 439, 456], "highest_longitudinal_frequency_at_gamma_cm-1": 470, "frequencies_at_zone_boundary_cm-1": {"q = (1/2, 1/2, 1/2)": [68, 71, 75, 79, 85, 94, 126, 136, 179, 193, 216, 217, 225, 232, 235, 263, 292, 321, 389, 396, 398, 412, 443, 460], "q = (1, 0, 0)": [71, 76, 81, 86, 97, 98, 109, 120, 158, 181, 217, 220, 228, 232, 236, 250, 300, 321, 382, 389, 403, 428, 455, 463], "q = (0, 0, 1/2)": [77, 83, 89, 103, 105, 117, 135, 143, 153, 163, 199, 204, 224, 236, 245, 262, 286, 319, 384, 385, 389, 414, 434, 463], "q = (1, 0, 1/2)": [77, 81, 88, 103, 105, 121, 134, 136, 161, 181, 204, 205, 219, 225, 245, 248, 292, 322, 378, 380, 393, 417, 439, 465], "q = (1/2, 1/2, 0)": [77, 82, 94, 98, 102, 122, 131, 145, 156, 173, 192, 206, 220, 237, 241, 255, 292, 320, 378, 385, 397, 406, 450, 456]}, "dispersion_cm-1": {"(ζ, 0, 0)": {"ζ = 0": [0, 0, 0, 87, 88, 118, 122, 139, 154, 207, 209, 214, 224, 235, 238, 267, 287, 324, 385, 386, 402, 402, 439, 462], "ζ = 1/4*": [27, 27, 41, 86, 88, 115, 120, 135, 150, 209, 210, 215, 225, 235, 237, 261, 291, 323, 383, 388, 401, 406, 441, 463], "ζ = 1/2*": [50, 51, 76, 85, 87, 108, 117, 126, 141, 212, 214, 217, 224, 234, 236, 253, 296, 322, 382, 389, 401, 415, 446, 463], "ζ = 3/4*": [67, 69, 82, 84, 95, 101, 115, 121, 142, 198, 216, 219, 226, 233, 236, 250, 299, 321, 382, 389, 402, 424, 452, 463], "ζ = 1": [71, 76, 81, 86, 97, 98, 109, 120, 158, 181, 217, 220, 228, 232, 236, 250, 300, 321, 382, 389, 403, 428, 455, 463]}, "(0, ζ, 0)": {"ζ = 0": [0, 0, 0, 87, 88, 118, 122, 140, 154, 209, 209, 214, 225, 235, 239, 265, 288, 322, 380, 387, 396, 406, 451, 456], "ζ = 1/4*": [50, 53, 76, 90, 93, 117, 118, 138, 153, 194, 204, 219, 220, 238, 241, 261, 288, 321, 379, 388, 396, 402, 450, 455], "ζ = 1/2*": [75, 84, 84, 95, 116, 120, 128, 144, 148, 182, 191, 209, 217, 238, 239, 256, 293, 320, 379, 386, 395, 406, 451, 455], "ζ = 3/4*": [75, 85, 85, 96, 97, 108, 116, 129, 166, 181, 201, 214, 222, 233, 237, 254, 298, 320, 383, 390, 395, 420, 454, 458], "ζ = 1": [71, 76, 81, 86, 97, 98, 109, 120, 158, 181, 217, 220, 228, 232, 236, 250, 300, 321, 382, 389, 403, 428, 455, 463]}, "(0, 0, ζ)": {"ζ = 0": [0, 0, 0, 87, 88, 118, 122, 139, 155, 207, 211, 215, 224, 235, 235, 265, 287, 325, 382, 386, 402, 408, 439, 459], "ζ = 1/8*": [26, 31, 46, 88, 90, 114, 121, 138, 154, 202, 210, 215, 227, 232, 239, 265, 287, 324, 383, 387, 400, 409, 438, 460], "ζ = 1/4*": [50, 59, 86, 91, 93, 112, 119, 136, 152, 192, 205, 215, 228, 231, 243, 264, 287, 322, 383, 387, 395, 410, 436, 461], "ζ = 3/8*": [68, 79, 88, 98, 109, 114, 128, 136, 148, 179, 200, 208, 226, 234, 245, 263, 286, 320, 384, 386, 391, 413, 435, 463], "ζ = 1/2": [77, 83, 89, 103, 105, 117, 135, 143, 153, 163, 199, 204, 224, 236, 245, 262, 286, 319, 384, 385, 389, 414, 434, 463]}}, "density_of_states": {"bin_width_cm-1": 25, "percent_of_modes": [0, 1, 5, 13, 9, 6, 3, 5, 11, 10, 4, 4, 4, 0, 0, 12, 4, 4, 5]}, "mean_frequency_cm-1": 233, "mean_frequency_by_element_cm-1": {"Zn": 153, "Si": 346, "As": 186, "P": 310}, "debye_temperature_of_the_mean_frequency_K": 447, "widest_gap_cm-1": 53, "branch_groups": [{"branches": 16, "range_cm-1": [0, 267], "kinetic_energy_percent": {"As": 50, "Zn": 36}}, {"branches": 1, "range_cm-1": [286, 300], "kinetic_energy_percent": {"P": 47, "Si": 20, "As": 18, "Zn": 15}}, {"branches": 1, "range_cm-1": [319, 325], "kinetic_energy_percent": {"P": 76, "Zn": 15}}, {"branches": 4, "range_cm-1": [378, 428], "kinetic_energy_percent": {"Si": 81, "As": 17}}, {"branches": 2, "range_cm-1": [434, 470], "kinetic_energy_percent": {"Si": 58, "P": 40}}], "zero_point_energy_meV_per_atom": 43.4, "vibrational_free_energy_meV_per_atom": {"50 K": 43, "100 K": 40, "200 K": 26, "298 K": 1, "600 K": -114, "1000 K": -324}, "vibrational_entropy_J_per_K_mol_atoms": {"50 K": 2.5, "100 K": 8.4, "200 K": 19.5, "298 K": 27.8, "600 K": 44.0, "1000 K": 56.5}, "isochoric_heat_capacity_J_per_K_mol_atoms": {"50 K": 5.3, "100 K": 12.1, "200 K": 19.3, "298 K": 22.0, "600 K": 24.1, "1000 K": 24.6}, "isochoric_specific_heat_at_298_K_J_per_g_K": 0.398, "mean_on_site_force_constant_N_per_m": {"Zn": 111, "Si": 220, "As": 188, "P": 199}, "rms_displacement_along_one_axis_at_298_K_Å": {"Zn": 0.098, "Si": 0.08, "As": 0.081, "P": 0.081}, "rms_displacement_along_one_axis_at_0_K_Å": {"Zn": 0.046, "Si": 0.048, "As": 0.04, "P": 0.047}, "rms_displacement_by_axis_at_298_K_Å": {"Zn": {"a": 0.1, "b": 0.097, "c": 0.097}, "Si": {"a": 0.079, "b": 0.081, "c": 0.081}, "As": {"a": 0.082, "b": 0.08, "c": 0.08}, "P": {"a": 0.077, "b": 0.08, "c": 0.081}}}, "ground_state": {"method": "r²SCAN", "program": "dft", "energy_above_hull_meV_per_atom": 4, "magnetic_order": "none"}, "notes_on_the_results": {"notes": ["For the interpolation, each force constant, apart from the dipoles' part, which is summed by Ewald's method, is shared among its pair's periodic images, with weights that fall as the seventh power of their distance, and the shares are then adjusted to meet Born and Huang's conditions of rotational invariance and zero stress. That leaves the modes at the superlattice's own wavevectors as they were calculated.", "The zone's boundary is listed only where a wave doubles the cell. The softest mode there has 49% of its kinetic energy on Zn and 46% on As. Zn moves furthest.", "The dispersion's lines are in the reciprocal axes of the conventional cell, and run from Γ up to the wave that doubles the primitive cell. A point with * is interpolated, which is least sure for the lowest branches, and can make a real mode imaginary, or an imaginary one real. At ζ = 0 the longitudinal modes have their shift for that direction."]}, "run_times": {"this_property": ["r²SCAN single point, 27 runs (8 atoms, 128 k-points): 16 to 35 s each on 4 vCPUs (AMD EPYC), summing to 9.7 min.", "r²SCAN single point, 87 runs (16 atoms, 64 k-points): 9 to 29 s each on 16 vCPUs, summing to 24 min.", "r²SCAN DFPT permittivity and Born charges with their ground state (8 atoms, 128 k-points, 9×9×9 k-mesh for the density and further k-points of its own for the field's response): 89 s on 16 vCPUs (AMD EPYC).", "phonopy, phonon spectrum and thermal properties from given force constants (8 atoms): 3 s on 4 vCPUs (AMD EPYC).", "phonopy, phonon spectrum and thermal properties from given force constants (8 atoms): 20 s on 1 vCPU (Intel Xeon).", "phonopy, phonon density of states from given force constants (8 atoms): 9 s on 1 vCPU (Intel Xeon).", "phonopy, phonon dispersion from given force constants (8 atoms): 1 s on 1 vCPU (Intel Xeon).", "Together these used 7.3 vCPU-hours."]}}